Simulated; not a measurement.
{"material": "amorphous Si₅₃N₃₀H₁₇ at 2.178 g/cm³", "nominal_atomic_percent": {"H": 17.0, "N": 30.0, "Si": 53.0}, "how_its_cells_were_made": "Learned potentials (NEPs) cooled 6 melts of about 114 atoms (starting temperature 3100 to 3700 K) at 6.8 to 110 K/ps, at the stated density. Of several coolings of each, the amorphous one of lowest energy was annealed by the learned potential PET-MAD. The amorphous ones were 6 from NEP89. VASP, in r²SCAN+rVV10 without spin, then relaxed each glass's atoms at 0 K. Springs hindered gas molecules from forming while it was hot. The density is an input. So fast a quench leaves far more dangling bonds than a real film has, and the composition may really crystallise or unmix.", "cell": "Number 2 of 6. One cell's values scatter about the glass's.", "atoms_in_the_cell": {"H": 19, "N": 35, "Si": 61}, "structure": {"method": "A learned potential's quench, last relaxed in r²SCAN+rVV10 by our DFT code.", "cubic_cell_side_angstrom": 11.922, "positions_angstrom": {"H": [[11.32, 6.54, 5.62], [6.48, 9.47, 4.29], [11.71, 2.22, 4.46], [4.67, 10.96, 4.87], [8.46, 10.74, 8.49], [4.39, 0.9, 3.98], [6.6, 1.54, 9.26], [4.56, 4.16, 10.15], [5.81, 8.64, 7.52], [3.94, 11.22, 11.21], [4.91, 7.4, 1.4], [7.3, 2.69, 6.84], [3.91, 9.0, 8.15], [0.66, 8.61, 2.28], [7.18, 9.9, 11.85], [9.51, 2.39, 7.53], [5.84, 0.13, 2.52], [9.29, 0.37, 10.62], [3.87, 6.19, 9.05]], "N": [[5.66, 4.5, 4.21], [6.72, 9.23, 5.25], [6.03, 6.45, 6.24], [1.95, 3.51, 6.7], [9.66, 10.04, 5.86], [3.33, 3.21, 4.33], [11.09, 11.66, 4.17], [2.38, 10.49, 6.15], [4.16, 8.42, 5.37], [4.9, 3.77, 6.95], [4.9, 2.67, 2.15], [3.42, 5.62, 5.58], [0.62, 2.32, 8.83], [2.67, 9.98, 3.41], [4.56, 1.86, 11.46], [3.42, 1.23, 6.31], [0.0, 9.97, 7.55], [9.45, 10.64, 8.65], [1.21, 4.8, 4.1], [6.12, 2.41, 9.16], [11.71, 11.33, 10.09], [2.12, 7.31, 3.95], [1.67, 9.14, 9.45], [0.7, 0.98, 6.39], [3.17, 6.83, 9.42], [9.82, 9.86, 11.47], [3.35, 0.33, 1.61], [1.87, 0.68, 3.93], [7.04, 4.91, 8.32], [3.37, 2.27, 8.88], [1.93, 7.85, 6.86], [3.59, 5.28, 2.33], [1.95, 0.98, 11.02], [0.34, 9.2, 4.85], [2.01, 11.81, 8.51]], "Si": [[4.29, 6.14, 0.89], [2.57, 6.55, 11.06], [5.05, 5.1, 5.75], [6.25, 4.87, 0.01], [7.92, 5.09, 1.65], [8.34, 7.53, 9.89], [9.47, 8.18, 3.6], [0.32, 0.46, 11.42], [3.49, 2.76, 7.23], [2.17, 0.11, 6.83], [0.18, 11.1, 1.38], [1.12, 3.2, 1.31], [0.8, 8.16, 10.61], [1.09, 9.31, 6.38], [0.49, 2.58, 7.12], [1.97, 1.38, 9.35], [2.72, 8.19, 8.44], [1.53, 4.5, 11.34], [4.38, 3.96, 3.17], [3.56, 10.0, 4.94], [7.77, 1.5, 0.99], [7.74, 5.23, 9.9], [3.44, 0.57, 11.8], [0.46, 5.62, 1.27], [8.32, 8.95, 11.73], [11.91, 3.57, 9.88], [10.67, 6.97, 0.55], [1.4, 8.79, 3.53], [10.44, 0.29, 2.6], [7.31, 4.07, 3.78], [9.28, 3.26, 0.86], [4.67, 1.02, 2.44], [0.31, 0.86, 4.74], [8.79, 7.8, 7.62], [8.37, 8.89, 5.54], [10.25, 2.63, 2.86], [10.21, 3.63, 7.04], [10.65, 6.91, 10.08], [5.69, 8.17, 6.13], [8.07, 1.87, 3.53], [2.89, 7.24, 5.5], [2.32, 4.31, 5.25], [8.14, 11.65, 2.48], [10.12, 4.8, 9.18], [10.4, 6.2, 4.48], [8.84, 4.76, 5.44], [6.4, 3.39, 7.79], [11.33, 9.21, 0.23], [10.0, 11.06, 10.22], [2.05, 5.89, 2.97], [7.56, 5.93, 6.99], [4.63, 2.68, 9.96], [8.63, 7.37, 1.58], [10.76, 10.01, 4.53], [0.86, 10.59, 8.96], [5.76, 2.64, 0.6], [3.12, 1.58, 4.66], [11.61, 4.54, 3.27], [11.24, 2.56, 11.8], [2.14, 11.45, 2.62], [10.22, 9.69, 7.45]]}}, "density": {"method": "It's an input.", "g_per_cm3": 2.18}, "pressure": {"method": "The static pressure at that density, in r²SCAN+rVV10 by our DFT code.", "known_error": "It was within 1.5 GPa of VASP's in 19 films. It depends on the quench, and isn't a prediction of a deposited film's stress.", "gpa": 0.5}, "thermal_conductivity": {"method": "Calculated by the harmonic theory of Allen and Feldman, in r²SCAN+rVV10 without spin, by our plane-wave PAW DFT code. That relaxed the cell's atoms again at its volume, to 0.003 eV/Å, and found its force constants by perturbation theory, at 500 eV and the k-point (¼, ¼, ¼). They were interpolated to 4×4×4 wavevectors, with the long-ranged forces of the Born charges. A mode's diffusivity sums its couplings to the others by the heat flux, and we gave that sum's delta function a Gaussian's standard deviation of 1.4 meV, which is four spacings of the lower half of the modes. The modes have Bose–Einstein statistics, and the structure is frozen at every temperature. Anharmonicity, the long free paths of sound waves, any electrons' heat and a film's interfaces are left out.", "known_error": "It failed its check, and can read far too low. For 17 films of silicon nitride, silicon and carbon at room temperature, it gave a median 0.7 of the measured value, and 0.4 to 1.0 for eight in ten. It told them apart no better than one constant does. Hydrogenated silicon came out at a third of the measured value, and a bulk diamond-like carbon at under a tenth. Three carbon films read 0.8 to 1.5 at room temperature, and 0.4 to 0.9 at 100 K.", "cautions": ["Some of these results are doubtful; see the notes after them."], "at_300_k_w_per_m_k": 0.681, "along_x_y_and_z_at_300_k_w_per_m_k": [0.579, 0.662, 0.804], "by_temperature_w_per_m_k": {"100 K": 0.334, "150 K": 0.475, "200 K": 0.57, "250 K": 0.635, "300 K": 0.681, "400 K": 0.741, "500 K": 0.777, "600 K": 0.798}, "notes_on_the_results": {"cautions": ["In this cell, halving or doubling the Gaussian changes the value at 100 K by 11%."]}}, "dielectric_response": {"method": "Perturbation theory in r²SCAN+rVV10 by our DFT code, on a shifted 2×2×2 mesh, with the ions' part from the harmonic modes at Γ. One soft mode can dominate that part in a cell.", "known_error": "These weren't checked against measurements, and defect levels in a quenched cell's gap can inflate them. In 16 cells the electronic constant was a median 7% above that of a method in VASP, and the static one 11%.", "electronic_dielectric_constant": 6.49, "static_dielectric_constant": 9.06, "mean_born_charges_e": {"H": -0.34, "N": -2.74, "Si": 1.68}}, "run_times": ["r²SCAN+rVV10 relaxation, perturbation theory with a field and Allen–Feldman sums in our DFT code (115 atoms): 877 s on 16 vCPUs (AMD EPYC)."]}